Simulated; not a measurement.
{"formula": "Sr2PdAlO6", "space_group": "I4/m", "property": "band gap", "method": {"name": "HSE06, without phonons or spin–orbit coupling", "program": "dft", "known_error": "In our tests HSE06 and r²SCAN disagreed on which magnets are half-metals, as on Co₂MnSi and Co₂FeSi, and we have no test of one spin's gap against measurement."}, "notes": ["HSE06 exaggerates a metal's splitting of the spins, and can make a half-metal of one that really has no such gap, or no moments.", "The calculation keeps the crystal's symmetry, so it could miss a gap that needs orbitals or charges to order, or atoms to pair.", "Spin–orbit coupling, which is left out, can open a gap in a partly filled 4d or 5d shell.", "The remaining notes are on the crystal's structure and ground state.", "Without a U, r²SCAN can turn an insulating oxide or halide with moments into a metal.", "r²SCAN can give a metal moments that are too large, or that the real one lacks, and can choose the wrong order."], "caution": "The crystal's structure or ground state is in some doubt; see the notes after the results.", "values": {"band_gap_eV": 0.0, "gap_of_one_spin_eV": 2.2, "sizes_of_the_largest_moments_within_atomic_spheres_μB": {"Pd": 0.2, "O": 0.17}}, "structure": {"cell": {"a": 5.438, "c": 7.762}, "sites": [["Sr", "4d", 0, 0.5, 0.25], ["Pd", "2a", 0, 0, 0], ["Al", "2b", 0, 0, 0.5], ["O", "4e", 0, 0, 0.2544], ["O", "8h", 0.2311, 0.2797, 0]], "relaxed_in": "r²SCAN", "starting_structure": "a calculated one from the Alexandria database"}, "ground_state": {"method": "r²SCAN", "program": "dft", "energy_above_hull_meV_per_atom": 65, "band_gap_eV": 0.0, "magnetic_order": "ferromagnetic"}, "notes_on_the_results": {"notes": ["It is a half-metal in HSE06: the majority spin has a gap of 2.20 eV, with the Fermi level about 0.4 eV above the gap's lower edge.", "In r²SCAN it is a half-metal too.", "The remaining notes are on the crystal's structure and ground state.", "The Pd ions lie on a symmetry axis and, by a rough count from the net moment, may have their d level partly filled. Uniform strains that split it led to no clearly lower state, but no run started from a Jahn–Teller distortion that alternates from ion to ion. So r²SCAN could have missed a gap that needs such a distortion, or an order of the orbitals or charges."]}, "run_times": {"this_property": ["HSE06 single point with band energies (10 atoms, 5×5×5 k-mesh, bands at 10 k-points, spin-polarised): 72 s on 16 vCPUs (AMD EPYC).", "PBEsol+U single point (10 atoms, 3×3×3 k-mesh, spin-polarised): 5 s on 4 vCPUs (Intel Xeon).", "HSE06 single point (10 atoms, 5×5×5 k-mesh, spin-polarised): 29 s on 16 vCPUs (AMD EPYC).", "Together these used 27 vCPU-minutes."]}}